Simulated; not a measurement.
{"formula": "Na2CdTe2", "space_group": "Ibam", "property": "effective masses", "method": {"name": "r²SCAN+rVV10 without spin–orbit coupling or phonons, as the bare bands' conductivity masses, averaged over each edge's carriers at 300 K", "program": "The DFT code and BoltzTraP2 26.3.1", "known_error": "In our tests against HSE06 with spin–orbit coupling, r²SCAN's mean masses were 8% off for the electrons of 12 semiconductors and 13% off for the holes of nine, which were mostly too light."}, "notes": ["A carrier's mass is the harmonic mean over directions.", "The distance to the next band is the least at one k-point, among the states within 0.1 eV of the edge.", "Spin–orbit coupling on its heavy atoms can change the masses markedly.", "The remaining notes are on the crystal's structure and ground state.", "The gap in r²SCAN+rVV10 is typically 20 to 30% too narrow, by our tests.", "With spin–orbit coupling a gap in r²SCAN+rVV10 is usually too narrow, so it needn't be nearer the real one than the gap without."], "structure": {"cell": {"a": 7.445, "b": 12.423, "c": 6.635}, "sites": [["Na", "8j", 0.1532, 0.3708, 0], ["Cd", "4a", 0, 0, 0.25], ["Te", "8j", 0.2322, 0.1255, 0]], "relaxed_in": "r²SCAN+rVV10", "starting_structure": "a calculated one from the Alexandria database"}, "values": {"electron_mass_mₑ": 0.21, "electron_masses_by_direction_mₑ": {"along c": 0.2, "along a": 0.21, "along b": 0.22}, "electron_density_of_states_mass_mₑ": 0.2, "effective_density_of_conduction_states_at_300_K_per_cm3": 2.3e+18, "conduction_bottom_at": "Γ", "distance_to_the_next_conduction_band_eV": 0.48, "hole_mass_mₑ": 0.72, "hole_masses_by_direction_mₑ": {"along c": 0.54, "along b": 0.66, "along a": 1.2}, "hole_density_of_states_mass_mₑ": 1.1, "effective_density_of_valence_states_at_300_K_per_cm3": 2.8e+19, "valence_top_at": "Γ", "distance_to_the_next_valence_band_eV": 0.02}, "ground_state": {"method": "r²SCAN+rVV10", "program": "dft", "energy_above_hull_meV_per_atom": 27, "magnetic_order": "none"}, "run_times": {"this_property": ["r²SCAN+rVV10 single point with band energies (10 atoms, 32 k-points, bands at 40 k-points): 11 s on 4 vCPUs (AMD EPYC).", "r²SCAN+rVV10 single point with band energies, 5 runs (10 atoms, 32 k-points): from 9 s (bands at 320 k-points) to 26 s (bands at 200 k-points) on 16 vCPUs, summing to 85 s.", "BoltzTraP2, band interpolation and Boltzmann transport (10 atoms, 4 bands, 701 irreducible k-points): 24 s on 4 vCPUs (AMD EPYC).", "Together these used 25 vCPU-minutes."]}}